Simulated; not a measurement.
{"formula": "TaC", "space_group": "Fm-3m", "property": "relaxed structure and ground state", "method": {"name": "B3LYP", "program": "dft", "in_general": "The crystal is relaxed with density functional theory in a plane-wave PAW code, using B3LYP, a hybrid functional that was fitted to molecules, with a fifth of exact exchange, with spin. DFT starts from a learned potential's guess (PET-MAD or PET-OMat) where that lies near the starting structure, and from the starting structure too where the guess goes far. A few collinear magnetic orders are tried wherever a moment survives, and the relaxation keeps the starting symmetry unless such an order lowers it. All this is at 0 K, for perfectly ordered crystals, without zero-point energy, spin–orbit coupling, a Hubbard U or long-range dispersion forces. Here r²SCAN relaxes each crystal first and searches its magnetic orders. B3LYP then relaxes it again on a coarser k-mesh, and its energy is corrected to the usual mesh by the change that r²SCAN shows between the two. In HSE06, where we tested it, that leaves an error of about 2 meV per atom in an insulator, and up to 20 in a metal. Where both functionals give a crystal no moments and a gap of over 0.15 eV, and r²SCAN shows that the coarser mesh displaces its structure, that is corrected in the same way."}, "notes": ["B3LYP began from r²SCAN's result, and ran on a coarser k-mesh. Its energy is corrected to the usual mesh by the change that r²SCAN shows between the two, which in a metal leaves it uncertain by 5 to 20 meV per atom."], "values": {"volume_Å3_per_atom": 11.31, "density_g_per_cm3": 14.16, "formation_energy_eV_per_atom": -0.611, "band_gap_eV": 0.0, "magnetic_order": "none"}, "structure": {"cell": {"a": 4.49}, "sites": [["Ta", "4a", 0, 0, 0], ["C", "4b", 0.5, 0.5, 0.5]], "relaxed_in": "B3LYP", "starting_structure": "a measured one from the Crystallography Open Database", "before_relaxation": {"space_group": "Fm-3m", "cell": {"a": 4.454}, "sites": [["Ta", "4a", 0, 0, 0], ["C", "4b", 0.5, 0.5, 0.5]]}}, "measured": ["Measured at an unlisted temperature: a = 4.454 Å (Wyckoff, Crystal Structures, volume 1, 1963; COD 9008731). The relaxed volume is 2.4% larger."], "notes_on_the_results": {"notes": ["Relaxed TaC: space group Fm-3m, 2 atoms in the primitive cell, 11.31 Å³ per atom, 14.16 g/cm³", "Neighbours: Ta has 6 C at 2.24 Å and 12 Ta at 3.17 Å [TaC₆ octahedron]. C has 6 Ta at 2.24 Å.", "Formation energy: −0.611 eV per atom, from bcc Ta (space group Im-3m) and graphite (space group P6_3/mmc).", "Magnetism: no moments. No lower state with moments came from a search in r²SCAN, or from a start with high spins in B3LYP.", "r²SCAN had relaxed the crystal to 11.11 Å³ per atom.", "Band gap (B3LYP): none, so it is a metal."]}, "run_times": {"this_calculation": ["r²SCAN single point, 6 runs (2 atoms): from 1 s (2,000 k-points) to 6 s (13×13×13 k-mesh, spin-polarised, light settings) on 4 vCPUs, summing to 17 s.", "r²SCAN relaxation, 2 runs (2 atoms, 4 steps): 5 s (16×16×16 k-mesh) and 7 s (21×21×21 k-mesh) on 4 vCPUs (AMD EPYC).", "B3LYP single point, 3 runs (2 atoms, 2,000 k-points): from 32 s to 74 s (both of those: spin-polarised) on 16 vCPUs (AMD EPYC), summing to 2.7 min.", "B3LYP relaxation (2 atoms, 2,000 k-points, 5 steps): 58 s on 16 vCPUs (AMD EPYC).", "Together these used 60 vCPU-minutes."]}}